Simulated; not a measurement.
{"formula": "Pd5Ga3", "space_group": "Cmmm", "property": "Bader charges", "method": {"name": "r²SCAN, with Bader's analysis of the density", "program": "our DFT code", "known_error": "In our tests on over 100 crystals, our DFT code's and VASP's mean charges of an element differed by 0.01 e in the median, and by about 0.3 e at most, in perchlorates, where our DFT code's match a calculation with all the electrons."}, "notes": ["Sites are numbered by element in the order of the structure's list, and are given only where an element's atoms differ by 0.05 e or more.", "A Bader charge is not an oxidation state: in a salt it's usually smaller, and in an alloy it also counts how the atoms share the space.", "Our own script averages the atoms' charges, and gives any maximum of the density on a bond between two like atoms of a non-metal or metalloid to those atoms.", "Electrons between the atoms, as in an electride, count as an atom's unless the density has a maximum there."], "caution": "The crystal's structure or ground state is in some doubt; see the notes after the results.", "values": {"mean_charges_e": {"Pd": -0.38, "Ga": 0.63}, "charges_of_unlike_sites_e": {"Pd1": -0.33, "Pd2": -0.37, "Pd3": -0.4}, "mean_basin_volumes_Å3": {"Pd": 16.1, "Ga": 12.0}}, "structure": {"cell": {"a": 7.273, "b": 8.133, "c": 3.941}, "sites": [["Pd", "2a", 0, 0, 0], ["Pd", "4e", 0.25, 0.25, 0], ["Pd", "4h", 0.2896, 0, 0.5], ["Ga", "2b", 0.5, 0, 0], ["Ga", "4j", 0, 0.2118, 0.5]], "relaxed_in": "r²SCAN", "starting_structure": "a calculated one from the Alexandria database"}, "ground_state": {"method": "r²SCAN", "program": "our DFT code", "energy_above_hull_meV_per_atom": 29, "magnetic_order": "none"}, "notes_on_the_results": {"notes": ["The remaining notes are on the crystal's structure and ground state.", "Another structure of this formula, one from the Materials Project in space group Pbam, lies 16 meV per atom below the crystal."]}, "run_times": {"this_property": ["Our DFT code, r²SCAN single point with Bader charges (8 atoms, 792 k-points): 24 s on 4 vCPUs (AMD EPYC)."]}}